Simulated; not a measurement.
{"formula": "Sr2AuIn", "space_group": "P2_1/m", "property": "relaxed structure and formation energy", "method": {"name": "r²SCAN", "program": "dft", "known_error": "On alloys and other crystals with few anions or none in our tests, it missed measured formation enthalpies by 0.05 eV per atom and volumes by 1.5% on average. Its competing phases and elements may have used any of our builds. Put on one zero, their energies agreed within 0.13 meV per atom in nine of ten, but about one magnetic run in fifty ended in another state."}, "notes": ["A learned potential took the relaxation's first steps, and DFT finished it. No distortion of lower symmetry was looked for, except any that an order of spins or orbitals brings, so the crystal may be unstable against one.", "The values with spin–orbit coupling rest on a further run, with no atom moved. All the others leave it out.", "The hull is built from a list of measured and predicted phases of these elements, in the same method. Most of those were relaxed by a learned potential and then loosely by DFT, which in a few left the potential's cell as it was.", "In our tests the cohesive energies of 22 transition metals missed by 0.4 eV per atom on average, and a compound carries its elements' errors in proportion.", "The states at the Fermi level are averaged over about 0.1 eV.", "A label such as Sr1 counts that element's sites, in the structure's order.", "The formation energy is relative to fcc Sr (ferromagnetic in r²SCAN, unlike the real metal; the moments lower that metal by about 8 meV per Sr atom), fcc Au and tetragonal In.", "Our list of phases has no other structure of this formula, so none was compared."], "values": {"formation_energy_eV_per_atom": -0.625, "energy_above_hull_meV_per_atom": 68, "cohesive_energy_eV_per_atom": 2.98, "band_gap_eV": 0.0, "states_at_fermi_level_per_eV_per_atom": 0.67, "unenhanced_sommerfeld_coefficient_mJ_per_K2_per_mol_of_atoms": 1.57, "density_g_per_cm3": 6.12, "volume_Å3_per_atom": 33.04, "magnetic_order": "none", "formation_energy_with_spin_orbit_eV_per_atom": -0.63, "band_gap_with_spin_orbit_eV": 0.0, "states_at_fermi_level_with_spin_orbit_per_eV_per_atom": 0.74, "dimensions_of_bonding": 3, "is_polar": false, "nearest_neighbours_Å": {"Au–In": 2.85, "Sr–Au": 3.36}, "neighbours": {"Sr1": "3 Au (2 at 3.37 and 1 at 3.57 Å), 4 In (1 at 3.42, 1 at 3.43 and 2 at 3.52 Å) and 4 Sr (2 at 4.07 and 2 at 4.19 Å)", "Sr2": "4 Au (2 at 3.36, 1 at 3.42 and 1 at 3.56 Å), 3 In (1 at 3.45 and 2 at 3.52 Å) and 6 Sr (2 at 4.07, 2 at 4.14 and 2 at 4.19 Å)", "Au": "2 In at 2.85 Å (108° apart) and 7 Sr at 3.36 to 3.57 Å", "In": "2 Au at 2.85 Å (108° apart) and 7 Sr at 3.42 to 3.52 Å"}, "lowest_mixture_of_other_formulas": [{"formula": "SrAu", "space_group": "P2_1/m", "share_of_atoms": 0.5, "formation_energy_eV_per_atom": -0.822, "structure_is_from": "the Materials Project"}, {"formula": "SrIn", "space_group": "Fdd2", "share_of_atoms": 0.5, "formation_energy_eV_per_atom": -0.564, "structure_is_from": "the Materials Project"}], "energy_above_that_mixture_meV_per_atom": 68}, "structure": {"cell": {"a": 6.435, "b": 4.601, "c": 9.352, "beta": 107.3}, "sites": [["Sr", "2e", 0.1978, 0.25, 0.417], ["Sr", "2e", 0.7272, 0.25, 0.9389], ["Au", "2e", 0.1492, 0.25, 0.787], ["In", "2e", 0.6414, 0.25, 0.2856]], "relaxed_in": "r²SCAN", "before_relaxation": {"source": "a calculated one from the Alexandria database", "space_group": "P2_1/m", "cell": {"a": 6.464, "b": 4.732, "c": 9.224, "beta": 108.56}, "sites": [["Sr", "2e", 0.1978, 0.25, 0.4192], ["Sr", "2e", 0.7283, 0.25, 0.9371], ["Au", "2e", 0.1513, 0.25, 0.7863], ["In", "2e", 0.6376, 0.25, 0.2853]]}}, "notes_on_the_results": {"notes": ["No moments survive from a start with parallel spins."]}, "run_times": {"relaxation_and_ground_state": ["The learned potential PET-MAD, first guess at the structure, which DFT may not use (8 atoms): 16 s on 4 vCPUs (AMD EPYC).", "r²SCAN single point, 3 runs (8 atoms): from 20 s (120 k-points, light settings) to 21 s (120 k-points, spin-polarised, light settings) on 4 vCPUs, summing to 62 s.", "r²SCAN single point (8 atoms, 336 k-points): 6 s on 16 vCPUs (AMD EPYC).", "r²SCAN relaxation, 2 runs (8 atoms): 19 s (150 k-points, 7 steps) and 28 s (336 k-points, 5 steps) on 16 vCPUs (Intel Xeon).", "r²SCAN single point with band energies (8 atoms, 168 k-points, bands at 256 k-points): 63 s on 16 vCPUs (Intel Xeon).", "r²SCAN single point with density of states (8 atoms, 80 k-points, 640-point k-mesh for the density of states): 11 s on 16 vCPUs (Intel Xeon).", "r²SCAN+SOC single point with density of states (8 atoms, 80 k-points, 640-point k-mesh for the density of states): 49 s on 16 vCPUs (Intel Xeon).", "Together these used 52 vCPU-minutes."]}}